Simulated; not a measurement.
{"formula": "FrHg5Cl11", "space_group": "C2/m", "property": "relaxed structure and formation energy", "method": {"name": "r²SCAN+rVV10", "program": "dft", "known_error": "On layered crystals in our tests, it missed measured formation enthalpies by 0.08 eV per atom and volumes by 1.9% on average."}, "notes": ["A learned potential took the relaxation's first steps, and DFT finished it. No distortion of lower symmetry was looked for, except any that an order of spins or orbitals brings, so the crystal may be unstable against one.", "The values with spin–orbit coupling rest on a further run, with no atom moved. All the others leave it out.", "The hull is built from a list of measured and predicted phases of these elements, in the same method. Most of those were relaxed by a learned potential and then loosely by DFT, which in a few left the potential's cell as it was.", "A label such as Hg1 counts that element's sites, in the structure's order.", "The formation energy is relative to bcc Fr (a calculated form, as the solid has never been made), solid Hg and Cl₂ molecules.", "Our list of phases has no other structure of this formula, so none was compared.", "Nearly all the compounds of Fr from which the hull is built are copies of like elements' compounds, so a missing competing phase is likelier than usual.", "Francium has no stable isotope, so this crystal is radioactive.", "The gap of a halide in r²SCAN+rVV10 is typically 25 to 35% too narrow, by our tests."], "values": {"formation_energy_eV_per_atom": -1.036, "energy_above_hull_meV_per_atom": 0, "band_gap_eV": 3.04, "gap_is_direct": false, "least_direct_gap_eV": 3.09, "density_g_per_cm3": 5.62, "volume_Å3_per_atom": 28.11, "magnetic_order": "none", "formation_energy_with_spin_orbit_eV_per_atom": -1.032, "band_gap_with_spin_orbit_eV": 3.0, "least_direct_gap_with_spin_orbit_eV": 3.0, "dimensions_of_bonding": 2, "is_polar": false, "nearest_neighbours_Å": {"Hg–Cl": 2.32, "Fr–Cl": 3.35}, "neighbours": {"Fr": "12 Cl at 3.35 to 4.09 Å [FrCl₁₂ icosahedron]", "Hg1": "6 Cl (2 at 2.32 and 4 at 3.17 Å, the nearest two 180° apart)", "Hg2": "7 Cl (2 at 2.33 to 2.34 and 5 at 3.06 to 3.26 Å, the nearest two 177° apart)", "Cl1": "4 Hg at 3.06 Å and 2 Fr at 3.35 Å", "Cl2": "1 Hg at 2.32 Å and 1 Fr at 4.09 Å", "Cl3": "3 Hg (1 at 2.34, 1 at 3.11 and 1 at 3.21 Å) and 1 Fr at 3.63 Å", "Cl4": "3 Hg (1 at 2.33, 1 at 3.17 and 1 at 3.26 Å) and 1 Fr at 3.71 Å"}, "shortest_distances_of_other_pairs_Å": {"Hg–Hg": 3.8}, "lowest_mixture_of_other_formulas": [{"formula": "HgCl2", "space_group": "Pnma", "share_of_atoms": 0.706, "formation_energy_eV_per_atom": -0.845, "structure_is_from": "the Materials Project"}, {"formula": "FrHgCl3", "space_group": "P3_2", "share_of_atoms": 0.294, "formation_energy_eV_per_atom": -1.484, "structure_is_by_analogy": true}], "energy_above_that_mixture_meV_per_atom": -3}, "structure": {"cell": {"a": 11.724, "b": 14.019, "c": 6.698, "beta": 119.76}, "sites": [["Fr", "2a", 0, 0, 0], ["Hg", "2b", 0, 0.5, 0], ["Hg", "8j", 0.1862, 0.1706, 0.6857], ["Cl", "2c", 0, 0, 0.5], ["Cl", "4i", 0.3472, 0, 0.6092], ["Cl", "8j", 0.0768, 0.2259, 0.3056], ["Cl", "8j", 0.2027, 0.3752, 0.9289]], "relaxed_in": "r²SCAN+rVV10", "before_relaxation": {"source": "a guess, made by putting other elements into another crystal's structure, with its cell estimated from like compounds, by learned potentials and a fit to DFT's volumes", "space_group": "C2/m", "cell": {"a": 11.848, "b": 14.568, "c": 6.813, "beta": 119.08}, "sites": [["Fr", "2a", 0, 0, 0], ["Hg", "2b", 0, 0.5, 0], ["Hg", "8j", 0.1862, 0.1671, 0.6826], ["Cl", "2c", 0, 0, 0.5], ["Cl", "4i", 0.3527, 0, 0.6169], ["Cl", "8j", 0.0796, 0.2192, 0.3105], ["Cl", "8j", 0.2052, 0.3748, 0.9395]]}}, "notes_on_the_results": {"notes": ["Through its 6 Cl, Hg1 shares edges with 4 Hg, and corners with 4 Hg (Hg–Cl–Hg 134°). Through its 7 Cl, Hg2 shares a face with 1 Hg, edges with 4 Hg, and corners with 4 Hg. That count leaves out Fr.", "The strongest bonds, judged by their lengths, form layers, and the shortest contact between those is Hg–Cl at 3.11 Å.", "The relaxed crystal is itself among the listed phases, one built by analogy with a form of CsHg₅Cl₁₁.", "No moments survive from a start with parallel spins.", "The band gap is indirect, from the zone-boundary point k = (0, 1, 0) to Γ. The least direct gap lies at Γ. Here k is in the reciprocal axes of the conventional cell."]}, "run_times": {"relaxation_and_ground_state": ["The learned potential PET-MAD, first guess at the structure, which DFT may not use (17 atoms): 12 s on 4 vCPUs (AMD EPYC).", "r²SCAN+rVV10 single point (17 atoms, 24 k-points, spin-polarised): 25 s on 16 vCPUs (AMD EPYC).", "r²SCAN+rVV10 single point (17 atoms, 18 k-points): 75 s on 4 vCPUs (Intel Xeon).", "r²SCAN+rVV10 relaxation, 2 runs (17 atoms): 43 s (90 k-points, 2 steps) and 2.5 min (24 k-points, 11 steps) on 16 vCPUs (Intel Xeon).", "r²SCAN+rVV10 single point with band energies, 2 runs (17 atoms, 24 k-points): 27 s (bands at 67 k-points) and 28 s (bands at 18 k-points) on 16 vCPUs (Intel Xeon).", "r²SCAN+rVV10+SOC single point with band energies (17 atoms, 18 k-points, bands at 10 k-points): 2.5 min on 16 vCPUs (Intel Xeon).", "Together these used 2.0 vCPU-hours."]}}